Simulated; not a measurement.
{"material": "Pt₃Sn(111) on BeO(10−10) (wurtzite structure)", "family": "metal films on oxides and halides", "design": {"metal": "Pt3Sn(111)", "substrate": "BeO(10-10)"}, "interface": "Pt₃Sn(111) on BeO(10−10) (wurtzite structure)", "metal_structure": "L1₂", "model": "A clean film on a clean face, at 0 K. It is strained to a common cell with at least six of its atoms to a layer, and never to a smaller one or a multiple of that, even where the two lattices match, so it usually meets the face at many different sites. The work of adhesion is the work to part them, or twice the metal's surface energy if that is less. The contact angle follows from it by the Young–Dupré equation.", "method": "r²SCAN+rVV10 with PAW at 450 eV, in the DFT code. The learned potential PET-MAD searched for the face's reconstruction and the film's placing, and DFT relaxed the lowest that it found, with the ceramic's lower half held and the film's outer layers rigid. There is no dipole correction. Each material's crystal and surface energy, and an insulator's band edges, were calculated once beforehand, and aren't among this design's timed runs.", "check_against_measurements": {"summary": "The work of adhesion was compared with published wetting, mostly read at second hand (Harding 1970, Ogino 1973, Li 1992, Gladkikh 2015, and others). Nearly all is of liquid drops, whose works were divided by 0.78, the median ratio of the liquids' measured tensions to the calculated surface energies. On 46 pairs, changes were 0.73 J/m² off, against 0.84 for predicting none, but changes of substrate alone were no better than predicting none, and Fe, Co and Ni on silica came out about 1 J/m² too low. So the least change is supported only for a change of metal. A single contact angle, fitted to all pairs, does better, at 0.60. Pairs that reacted in the laboratory were left out, though some are allowed here, such as Ti on MgO. The angle was not scored, and the height and the barrier are unchecked. Three pairs that were found later, on Y₂O₃ and BaTiO₃, were missed by 0.4 to 0.6 J/m², and leave those figures nearly as they are. Only 16 of the listed crystals were compared, so the rest are unchecked, as are films of Sb, Bi and compounds.", "properties": {"work of adhesion": {"bar": "missed, with an error in a change of 0.73 J/m² where at most 0.45 was allowed, and 73% of signs right where 80% were needed", "least_change_taken_as_resolved": "0.8 J/m²"}}, "failed": {"a work of adhesion's change between two substrates": "an error in a change of 0.68 J/m², against a bar of 0.45 and 0.60 for predicting no change"}}, "warnings": ["The film is perfectly ordered, and none of its elements is let gather at a face. Its contact angle is only formal."], "work_of_adhesion_J_per_m2": 0.66, "work_to_part_J_per_m2": 0.66, "work_to_part_before_sides_relax_J_per_m2": 1.03, "work_to_part_by_PET_MAD_J_per_m2": 0.26, "given_back_as_sides_relax_J_per_m2": {"film": 0.11, "ceramic": 0.26}, "contact_angle_degrees": 128, "metal_surface_energy_J_per_m2": 1.71, "ceramic_surface_energy_mean_of_both_faces_J_per_m2": 1.71, "first_layer_above_highest_ceramic_atom_angstrom": 2.48, "first_layer_to_nearest_ceramic_atom": {"Pt–Be": {"least_angstrom": 2.68, "mean_angstrom": 2.96, "film_atoms": 15, "film_atoms_near_the_least": 10, "near_means_within_angstrom": 0.35}, "Pt–O": {"least_angstrom": 2.34, "mean_angstrom": 2.96, "film_atoms": 15, "film_atoms_near_the_least": 3, "near_means_within_angstrom": 0.35}, "Sn–Be": {"least_angstrom": 2.89, "mean_angstrom": 3.02, "film_atoms": 5, "film_atoms_near_the_least": 5, "near_means_within_angstrom": 0.35}, "Sn–O": {"least_angstrom": 2.31, "mean_angstrom": 2.69, "film_atoms": 5, "film_atoms_near_the_least": 3, "near_means_within_angstrom": 0.35}}, "in_the_top_angstrom_of_a_cell_of_the_bare_face": "2 O and 2 Be", "area_angstrom2": 140.6, "film_principal_strains": [0.066, -0.0524], "angle_as_laid_between_film_shortest_in_plane_bond_and_face_shortest_repeat_degrees": 0.0, "k_mesh": [5, 1, 1], "electron_barrier_with_HSE06_edges_eV": 5.74, "ceramic_HSE06_gap_on_its_mesh_eV": 9.63, "barrier_range_over_the_middle_atoms_eV": 0.72, "barrier_definition": "The bulk's HSE06 conduction edge, lined up on the electrostatic potential at the slab's middle atoms, less the slab's r²SCAN+rVV10 Fermi level. The range is the span of those atoms' line-ups. That span is between single sites of a thin, relaxed slab, and isn't the mean's error. In 173 test designs the innermost atoms alone moved the mean by at most about 0.25 eV.", "bulk_HSE06_and_r2SCAN_edges_seconds_on_16_CPUs": 11, "crystals": ["Pt₃Sn is indexed in Pm-3m, with a = 4.010 Å, as DFT relaxed it. It started from the Crystallography Open Database's entry 1523555, which PET-MAD relaxed first."], "structure_relaxed_by_PET_MAD": {"cell_angstrom": [[-5.373, 0.0, 0.0], [-2.687, -26.175, 0.0], [0.0, 0.0, 28.188]], "elements": ["Be", "Be", "Be", "Be", "Be", "Be", "Be", "Be", "Be", "Be", "Be", "Be", "O", "O", "O", "O", "O", "O", "O", "O", "O", "O", "O", "O", "Be", "Be", "Be", "Be", "Be", "Be", "Be", "Be", "Be", "Be", "Be", "Be", "O", "O", "O", "O", "O", "O", "O", "O", "O", "O", "O", "O", "Be", "Be", "Be", "Be", "Be", "Be", "Be", "Be", "Be", "Be", "Be", "Be", "O", "O", "O", "O", "O", "O", "O", "O", "O", "O", "O", "O", "Be", "Be", "Be", "Be", "Be", "Be", "Be", "Be", "Be", "Be", "Be", "Be", "O", "O", "O", "O", "O", "O", "O", "O", "O", "O", "O", "O", "Be", "Be", "Be", "Be", "Be", "Be", "Be", "Be", "Be", "Be", "Be", "Be", "O", "O", "O", "O", "O", "O", "O", "O", "O", "O", "O", "O", "Be", "Be", "Be", "Be", "Be", "Be", "Be", "Be", "Be", "Be", "Be", "Be", "O", "O", "O", "O", "O", "O", "O", "O", "O", "O", "O", "O", "Be", "Be", "Be", "Be", "Be", "Be", "Be", "Be", "Be", "Be", "Be", "Be", "O", "O", "O", "O", "O", "O", "O", "O", "O", "O", "O", "O", "Be", "Be", "Be", "Be", "Be", "Be", "Be", "Be", "Be", "Be", "Be", "Be", "O", "O", "O", "O", "O", "O", "O", "O", "O", "O", "O", "O", "Pt", "Pt", "Pt", "Pt", "Pt", "Pt", "Pt", "Pt", "Pt", "Pt", "Pt", "Pt", "Pt", "Pt", "Pt", "Sn", "Sn", "Sn", "Sn", "Sn", "Pt", "Pt", "Pt", "Pt", "Pt", "Pt", "Pt", "Pt", "Pt", "Pt", "Pt", "Pt", "Pt", "Pt", "Pt", "Sn", "Sn", "Sn", "Sn", "Sn", "Pt", "Pt", "Pt", "Pt", "Pt", "Pt", "Pt", "Pt", "Pt", "Pt", "Pt", "Pt", "Pt", "Pt", "Pt", "Sn", "Sn", "Sn", "Sn", "Sn", "Pt", "Pt", "Pt", "Pt", "Pt", "Pt", "Pt", "Pt", "Pt", "Pt", "Pt", "Pt", "Pt", "Pt", "Pt", "Sn", "Sn", "Sn", "Sn", "Sn"], "positions_angstrom": [[-2.687, -22.654, 5.75], [-2.687, -18.292, 5.75], [-2.687, -13.929, 5.75], [-2.687, -9.567, 5.75], [-2.687, -5.204, 5.75], [-5.374, -22.654, 5.75], [-5.374, -18.292, 5.75], [-5.374, -13.929, 5.75], [-5.374, -9.567, 5.75], [-5.374, -5.204, 5.75], [-5.374, -0.842, 5.75], [-2.687, -0.842, 5.75], [-2.688, -19.759, 5.5], [-2.688, -15.397, 5.5], [-2.688, -11.034, 5.5], [-2.688, -6.672, 5.5], [-2.688, -2.309, 5.5], [-5.374, -19.759, 5.5], [-5.374, -15.397, 5.5], [-5.374, -11.034, 5.5], [-5.374, -6.672, 5.5], [-5.374, -2.309, 5.5], [-2.688, -24.122, 5.5], [-5.374, -24.122, 5.5], [-4.031, -20.317, 6.079], [-4.031, -15.955, 6.079], [-4.031, -11.592, 6.079], [-4.031, -7.23, 6.079], [-4.031, -2.868, 6.079], [-6.717, -20.317, 6.079], [-6.717, -15.955, 6.079], [-1.344, -11.592, 6.079], [-1.344, -7.23, 6.079], [-1.344, -2.868, 6.079], [-4.031, -24.68, 6.079], [-6.717, -24.68, 6.079], [-4.031, -17.601, 6.15], [-4.031, -13.239, 6.15], [-4.031, -8.876, 6.15], [-4.031, -4.514, 6.15], [-4.031, -0.152, 6.15], [-6.718, -17.601, 6.15], [-6.718, -13.239, 6.15], [-1.344, -8.876, 6.15], [-1.344, -4.514, 6.15], [-1.344, -0.152, 6.15], [-4.031, -21.964, 6.15], [-6.718, -21.964, 6.15], [-4.03, -21.766, 7.84], [-4.03, -17.404, 7.84], [-4.03, -13.042, 7.84], [-4.03, -8.679, 7.84], [-4.03, -4.317, 7.84], [-6.717, -21.766, 7.84], [-6.717, -17.404, 7.84], [-1.344, -13.042, 7.84], [-1.344, -8.679, 7.84], [-1.344, -4.317, 7.84], [-4.03, -26.129, 7.84], [-6.717, -26.129, 7.84], [-4.03, -20.159, 7.819], [-4.03, -15.796, 7.819], [-4.03, -11.434, 7.819], [-4.03, -7.072, 7.819], [-4.03, -2.709, 7.819], [-6.717, -20.159, 7.819], [-6.717, -15.796, 7.819], [-1.344, -11.434, 7.819], [-1.344, -7.072, 7.819], [-1.344, -2.709, 7.819], [-4.03, -24.521, 7.819], [-6.717, -24.521, 7.819], [-2.687, -19.626, 8.544], [-2.687, -15.263, 8.544], [-2.687, -10.901, 8.544], [-2.687, -6.539, 8.544], [-2.687, -2.176, 8.544], [-5.373, -19.626, 8.544], [-5.373, -15.263, 8.544], [-5.373, -10.901, 8.544], [-5.373, -6.539, 8.544], [-5.373, -2.176, 8.544], [-2.687, -23.988, 8.544], [-5.373, -23.988, 8.544], [-2.687, -17.978, 8.544], [-2.687, -13.616, 8.544], [-2.687, -9.253, 8.544], [-2.687, -4.891, 8.544], [-2.687, -0.528, 8.544], [-5.373, -17.978, 8.544], [-5.373, -13.616, 8.544], [-5.373, -9.253, 8.544], [-5.373, -4.891, 8.544], [-5.373, -0.528, 8.544], [-2.687, -22.341, 8.544], [-5.373, -22.341, 8.544], [-2.693, -21.804, 10.122], [-2.698, -17.447, 10.133], [-2.691, -13.076, 10.117], [-2.682, -8.702, 10.118], [-2.675, -4.35, 10.132], [-5.382, -21.805, 10.126], [-5.384, -17.446, 10.131], [-5.381, -13.076, 10.124], [-5.368, -8.703, 10.114], [-5.364, -4.35, 10.134], [-2.683, -26.172, 10.125], [-5.369, -26.172, 10.126], [-2.695, -20.166, 10.147], [-2.693, -15.807, 10.148], [-2.687, -11.435, 10.14], [-2.676, -7.063, 10.135], [-2.677, -2.72, 10.143], [-5.38, -20.168, 10.15], [-5.382, -15.804, 10.148], [-5.373, -11.437, 10.13], [-5.364, -7.063, 10.148], [-5.364, -2.72, 10.137], [-2.686, -24.535, 10.137], [-5.374, -24.534, 10.137], [-4.037, -19.614, 10.856], [-4.037, -15.24, 10.833], [-4.036, -10.848, 10.806], [-4.01, -6.498, 10.83], [-4.024, -2.158, 10.831], [-6.726, -19.619, 10.853], [-6.725, -15.236, 10.841], [-1.335, -10.848, 10.803], [-1.341, -6.503, 10.838], [-1.329, -2.152, 10.828], [-4.03, -23.978, 10.829], [-6.718, -23.97, 10.83], [-4.047, -17.986, 10.871], [-4.033, -13.618, 10.846], [-4.023, -9.24, 10.833], [-4.017, -4.879, 10.878], [-4.024, -0.548, 10.846], [-6.726, -17.989, 10.866], [-6.73, -13.616, 10.854], [-1.337, -9.239, 10.831], [-1.329, -4.885, 10.882], [-1.336, -0.542, 10.845], [-4.034, -22.352, 10.844], [-6.73, -22.348, 10.85], [-4.066, -22.496, 12.498], [-4.046, -18.127, 12.546], [-4.06, -13.742, 12.515], [-4.01, -9.382, 12.536], [-4.005, -5.045, 12.567], [-6.723, -22.5, 12.525], [-6.762, -18.127, 12.527], [-6.726, -13.743, 12.542], [-1.334, -9.378, 12.53], [-1.304, -5.052, 12.573], [-1.329, -0.684, 12.54], [-4.016, -0.681, 12.527], [-4.039, -19.766, 12.566], [-4.04, -15.381, 12.545], [-4.038, -11.019, 12.502], [-4.001, -6.674, 12.519], [-4.01, -2.338, 12.551], [-6.736, -19.769, 12.567], [-6.733, -15.379, 12.561], [-1.33, -11.019, 12.492], [-1.326, -6.678, 12.547], [-1.321, -2.338, 12.526], [-4.03, -24.138, 12.529], [-6.718, -24.138, 12.52], [-2.701, -20.399, 13.173], [-2.703, -16.029, 13.079], [-2.681, -11.636, 12.893], [-2.678, -7.333, 13.105], [-2.656, -2.98, 13.002], [-5.386, -20.423, 13.107], [-5.38, -15.979, 13.121], [-5.375, -11.671, 12.999], [-5.34, -7.353, 12.903], [-5.362, -2.944, 13.118], [-2.682, -24.81, 13.019], [-5.377, -24.791, 13.043], [-2.717, -17.548, 13.164], [-2.716, -13.138, 13.166], [-2.669, -8.849, 13.156], [-2.648, -4.494, 13.215], [-2.672, -0.13, 13.143], [-5.416, -17.544, 13.206], [-5.389, -13.17, 13.125], [-5.357, -8.834, 13.138], [-5.338, -4.486, 13.244], [-5.356, -0.138, 13.145], [-2.72, -21.97, 13.203], [-5.393, -21.943, 13.137], [-7.907, -30.967, 15.607], [-10.126, -25.51, 15.816], [-9.883, -46.445, 15.793], [-12.575, -41.484, 15.751], [-10.176, -36.445, 15.797], [-11.418, -33.136, 15.746], [-8.712, -28.179, 15.796], [-8.35, -49.004, 15.824], [-10.962, -43.85, 15.806], [-8.328, -38.658, 15.88], [-10.63, -30.384, 15.546], [-7.483, -25.167, 15.712], [-12.593, -46.358, 15.782], [-9.872, -41.284, 15.84], [-7.466, -35.926, 15.831], [-8.806, -33.544, 15.8], [-11.464, -27.826, 15.767], [-11.085, -48.814, 15.45], [-8.32, -43.93, 15.483], [-11.091, -38.957, 15.522], [-10.111, -32.318, 18.08], [-7.341, -27.103, 18.079], [-12.636, -48.02, 18.139], [-9.945, -42.855, 18.153], [-7.254, -37.513, 18.13], [-8.82, -34.995, 18.115], [-11.297, -29.723, 18.071], [-8.753, -24.478, 18.099], [-8.623, -45.436, 18.136], [-11.362, -40.209, 18.101], [-7.436, -32.311, 18.026], [-10.016, -27.156, 18.117], [-9.96, -48.155, 18.058], [-12.635, -42.933, 18.094], [-9.956, -37.747, 18.11], [-11.457, -34.92, 17.93], [-8.644, -29.793, 17.95], [-6.053, -24.532, 17.993], [-11.297, -45.496, 18.024], [-8.636, -40.306, 18.044], [-7.297, -34.009, 20.373], [-9.984, -28.774, 20.373], [-9.984, -49.714, 20.373], [-12.67, -44.479, 20.373], [-9.984, -39.244, 20.373], [-8.64, -31.392, 20.373], [-11.327, -26.157, 20.373], [-11.327, -47.096, 20.373], [-8.64, -41.861, 20.373], [-11.327, -36.626, 20.373], [-9.984, -34.009, 20.373], [-7.297, -28.774, 20.373], [-12.67, -49.714, 20.373], [-9.984, -44.479, 20.373], [-12.67, -39.244, 20.373], [-11.327, -31.392, 20.373], [-8.641, -26.157, 20.373], [-8.641, -47.096, 20.373], [-11.327, -41.861, 20.373], [-8.641, -36.626, 20.373], [-7.297, -30.519, 22.688], [-9.984, -25.284, 22.688], [-9.984, -46.224, 22.688], [-12.67, -40.989, 22.688], [-9.984, -35.754, 22.688], [-11.327, -33.137, 22.688], [-8.64, -27.902, 22.688], [-8.64, -48.841, 22.688], [-11.327, -43.606, 22.688], [-8.64, -38.372, 22.688], [-9.984, -30.519, 22.688], [-7.297, -25.284, 22.688], [-12.67, -46.224, 22.688], [-9.984, -40.989, 22.688], [-7.297, -35.754, 22.688], [-8.64, -33.137, 22.688], [-11.327, -27.902, 22.688], [-11.327, -48.841, 22.688], [-8.64, -43.606, 22.688], [-11.327, -38.372, 22.688]]}, "structure_relaxed_by_DFT": {"cell_angstrom": [[-5.373, 0.0, 0.0], [-2.687, -26.175, 0.0], [0.0, 0.0, 28.188]], "elements": ["Be", "Be", "Be", "Be", "Be", "Be", "Be", "Be", "Be", "Be", "Be", "Be", "O", "O", "O", "O", "O", "O", "O", "O", "O", "O", "O", "O", "Be", "Be", "Be", "Be", "Be", "Be", "Be", "Be", "Be", "Be", "Be", "Be", "O", "O", "O", "O", "O", "O", "O", "O", "O", "O", "O", "O", "Be", "Be", "Be", "Be", "Be", "Be", "Be", "Be", "Be", "Be", "Be", "Be", "O", "O", "O", "O", "O", "O", "O", "O", "O", "O", "O", "O", "Be", "Be", "Be", "Be", "Be", "Be", "Be", "Be", "Be", "Be", "Be", "Be", "O", "O", "O", "O", "O", "O", "O", "O", "O", "O", "O", "O", "Be", "Be", "Be", "Be", "Be", "Be", "Be", "Be", "Be", "Be", "Be", "Be", "O", "O", "O", "O", "O", "O", "O", "O", "O", "O", "O", "O", "Be", "Be", "Be", "Be", "Be", "Be", "Be", "Be", "Be", "Be", "Be", "Be", "O", "O", "O", "O", "O", "O", "O", "O", "O", "O", "O", "O", "Be", "Be", "Be", "Be", "Be", "Be", "Be", "Be", "Be", "Be", "Be", "Be", "O", "O", "O", "O", "O", "O", "O", "O", "O", "O", "O", "O", "Be", "Be", "Be", "Be", "Be", "Be", "Be", "Be", "Be", "Be", "Be", "Be", "O", "O", "O", "O", "O", "O", "O", "O", "O", "O", "O", "O", "Pt", "Pt", "Pt", "Pt", "Pt", "Pt", "Pt", "Pt", "Pt", "Pt", "Pt", "Pt", "Pt", "Pt", "Pt", "Sn", "Sn", "Sn", "Sn", "Sn", "Pt", "Pt", "Pt", "Pt", "Pt", "Pt", "Pt", "Pt", "Pt", "Pt", "Pt", "Pt", "Pt", "Pt", "Pt", "Sn", "Sn", "Sn", "Sn", "Sn", "Pt", "Pt", "Pt", "Pt", "Pt", "Pt", "Pt", "Pt", "Pt", "Pt", "Pt", "Pt", "Pt", "Pt", "Pt", "Sn", "Sn", "Sn", "Sn", "Sn", "Pt", "Pt", "Pt", "Pt", "Pt", "Pt", "Pt", "Pt", "Pt", "Pt", "Pt", "Pt", "Pt", "Pt", "Pt", "Sn", "Sn", "Sn", "Sn", "Sn"], "positions_angstrom": [[-2.687, -22.654, 5.75], [-2.687, -18.292, 5.75], [-2.687, -13.929, 5.75], [-2.687, -9.567, 5.75], [-2.687, -5.204, 5.75], [-5.374, -22.654, 5.75], [-5.374, -18.292, 5.75], [-5.374, -13.929, 5.75], [-5.374, -9.567, 5.75], [-5.374, -5.204, 5.75], [-5.374, -0.842, 5.75], [-2.687, -0.842, 5.75], [-2.688, -19.759, 5.5], [-2.688, -15.397, 5.5], [-2.688, -11.034, 5.5], [-2.688, -6.672, 5.5], [-2.688, -2.309, 5.5], [-5.374, -19.759, 5.5], [-5.374, -15.397, 5.5], [-5.374, -11.034, 5.5], [-5.374, -6.672, 5.5], [-5.374, -2.309, 5.5], [-2.688, -24.122, 5.5], [-5.374, -24.122, 5.5], [-4.031, -20.317, 6.079], [-4.031, -15.955, 6.079], [-4.031, -11.592, 6.079], [-4.031, -7.23, 6.079], [-4.031, -2.868, 6.079], [-6.717, -20.317, 6.079], [-6.717, -15.955, 6.079], [-1.344, -11.592, 6.079], [-1.344, -7.23, 6.079], [-1.344, -2.868, 6.079], [-4.031, -24.68, 6.079], [-6.717, -24.68, 6.079], [-4.031, -17.601, 6.15], [-4.031, -13.239, 6.15], [-4.031, -8.876, 6.15], [-4.031, -4.514, 6.15], [-4.031, -0.152, 6.15], [-6.718, -17.601, 6.15], [-6.718, -13.239, 6.15], [-1.344, -8.876, 6.15], [-1.344, -4.514, 6.15], [-1.344, -0.152, 6.15], [-4.031, -21.964, 6.15], [-6.718, -21.964, 6.15], [-4.03, -21.766, 7.84], [-4.03, -17.404, 7.84], [-4.03, -13.042, 7.84], [-4.03, -8.679, 7.84], [-4.03, -4.317, 7.84], [-6.717, -21.766, 7.84], [-6.717, -17.404, 7.84], [-1.344, -13.042, 7.84], [-1.344, -8.679, 7.84], [-1.344, -4.317, 7.84], [-4.03, -26.129, 7.84], [-6.717, -26.129, 7.84], [-4.03, -20.159, 7.819], [-4.03, -15.796, 7.819], [-4.03, -11.434, 7.819], [-4.03, -7.072, 7.819], [-4.03, -2.709, 7.819], [-6.717, -20.159, 7.819], [-6.717, -15.796, 7.819], [-1.344, -11.434, 7.819], [-1.344, -7.072, 7.819], [-1.344, -2.709, 7.819], [-4.03, -24.521, 7.819], [-6.717, -24.521, 7.819], [-2.687, -19.626, 8.544], [-2.687, -15.263, 8.544], [-2.687, -10.901, 8.544], [-2.687, -6.539, 8.544], [-2.687, -2.176, 8.544], [-5.373, -19.626, 8.544], [-5.373, -15.263, 8.544], [-5.373, -10.901, 8.544], [-5.373, -6.539, 8.544], [-5.373, -2.176, 8.544], [-2.687, -23.988, 8.544], [-5.373, -23.988, 8.544], [-2.687, -17.978, 8.544], [-2.687, -13.616, 8.544], [-2.687, -9.253, 8.544], [-2.687, -4.891, 8.544], [-2.687, -0.528, 8.544], [-5.373, -17.978, 8.544], [-5.373, -13.616, 8.544], [-5.373, -9.253, 8.544], [-5.373, -4.891, 8.544], [-5.373, -0.528, 8.544], [-2.687, -22.341, 8.544], [-5.373, -22.341, 8.544], [-2.694, -21.804, 10.134], [-2.699, -17.448, 10.147], [-2.692, -13.078, 10.122], [-2.682, -8.702, 10.126], [-2.676, -4.355, 10.141], [-5.383, -21.805, 10.14], [-5.384, -17.446, 10.143], [-5.382, -13.078, 10.132], [-5.368, -8.703, 10.122], [-5.364, -4.355, 10.143], [-2.685, -26.175, 10.128], [-5.371, -26.175, 10.13], [-2.695, -20.163, 10.146], [-2.695, -15.805, 10.143], [-2.689, -11.432, 10.129], [-2.678, -7.062, 10.134], [-2.679, -2.726, 10.134], [-5.381, -20.166, 10.152], [-5.384, -15.802, 10.14], [-5.375, -11.434, 10.125], [-5.366, -7.062, 10.148], [-5.366, -2.726, 10.126], [-2.688, -24.535, 10.136], [-5.375, -24.533, 10.135], [-4.036, -19.62, 10.876], [-4.04, -15.246, 10.844], [-4.035, -10.854, 10.811], [-4.01, -6.508, 10.848], [-4.028, -2.172, 10.834], [-6.728, -19.626, 10.877], [-6.726, -15.242, 10.852], [-1.341, -10.854, 10.807], [-1.345, -6.514, 10.858], [-1.329, -2.164, 10.829], [-4.032, -23.986, 10.847], [-6.718, -23.979, 10.845], [-4.049, -17.981, 10.87], [-4.033, -13.615, 10.833], [-4.024, -9.241, 10.822], [-4.018, -4.882, 10.876], [-4.028, -0.557, 10.822], [-6.727, -17.986, 10.868], [-6.733, -13.614, 10.841], [-1.338, -9.239, 10.818], [-1.331, -4.89, 10.88], [-1.34, -0.55, 10.821], [-4.035, -22.355, 10.843], [-6.732, -22.348, 10.846], [-4.062, -22.492, 12.51], [-4.052, -18.119, 12.563], [-4.06, -13.733, 12.515], [-4.01, -9.376, 12.536], [-4.008, -5.046, 12.582], [-6.729, -22.496, 12.534], [-6.758, -18.116, 12.544], [-6.731, -13.736, 12.547], [-1.338, -9.374, 12.526], [-1.306, -5.05, 12.583], [-1.336, -0.682, 12.52], [-4.023, -0.678, 12.506], [-4.037, -19.762, 12.555], [-4.045, -15.374, 12.526], [-4.039, -11.015, 12.487], [-4.003, -6.677, 12.517], [-4.018, -2.346, 12.527], [-6.736, -19.761, 12.571], [-6.735, -15.374, 12.537], [-1.339, -11.016, 12.474], [-1.332, -6.68, 12.556], [-1.323, -2.345, 12.499], [-4.032, -24.14, 12.532], [-6.715, -24.14, 12.511], [-2.703, -20.379, 13.233], [-2.707, -16.008, 13.074], [-2.686, -11.621, 12.927], [-2.688, -7.328, 13.181], [-2.66, -2.973, 12.99], [-5.381, -20.412, 13.126], [-5.384, -15.949, 13.156], [-5.382, -11.663, 12.965], [-5.342, -7.348, 12.932], [-5.368, -2.928, 13.144], [-2.678, -24.808, 13.027], [-5.378, -24.793, 13.076], [-2.718, -17.526, 13.148], [-2.72, -13.129, 13.153], [-2.67, -8.853, 13.132], [-2.649, -4.485, 13.198], [-2.681, -0.139, 13.089], [-5.416, -17.526, 13.21], [-5.392, -13.153, 13.079], [-5.36, -8.836, 13.112], [-5.341, -4.478, 13.227], [-5.364, -0.137, 13.086], [-2.72, -21.965, 13.192], [-5.394, -21.934, 13.116], [-7.915, -30.862, 15.604], [-10.113, -25.414, 15.815], [-9.918, -46.411, 15.786], [-12.592, -41.445, 15.727], [-10.214, -36.456, 15.73], [-11.436, -33.09, 15.74], [-8.658, -28.07, 15.748], [-8.32, -48.943, 15.731], [-10.969, -43.83, 15.725], [-8.326, -38.675, 15.848], [-10.631, -30.393, 15.522], [-7.459, -25.143, 15.73], [-12.603, -46.308, 15.756], [-9.849, -41.289, 15.83], [-7.494, -35.926, 15.818], [-8.81, -33.479, 15.821], [-11.389, -27.792, 15.741], [-11.059, -48.793, 15.469], [-8.329, -43.898, 15.501], [-11.09, -38.988, 15.538], [-10.118, -32.341, 18.079], [-7.292, -27.085, 18.049], [-12.608, -48.016, 18.095], [-9.938, -42.872, 18.114], [-7.272, -37.508, 18.098], [-8.899, -35.044, 18.076], [-11.221, -29.748, 18.028], [-8.703, -24.52, 18.118], [-8.632, -45.496, 18.121], [-11.406, -40.273, 18.077], [-7.457, -32.235, 18.001], [-9.979, -27.127, 18.1], [-9.938, -48.157, 18.036], [-12.63, -42.966, 18.05], [-9.984, -37.785, 18.034], [-11.517, -34.894, 17.928], [-8.58, -29.672, 17.948], [-5.998, -24.426, 17.982], [-11.297, -45.431, 18.014], [-8.668, -40.274, 18.064], [-7.295, -34.014, 20.349], [-9.981, -28.779, 20.349], [-9.981, -49.719, 20.349], [-12.668, -44.484, 20.349], [-9.981, -39.249, 20.349], [-8.638, -31.397, 20.349], [-11.325, -26.162, 20.349], [-11.325, -47.102, 20.349], [-8.638, -41.867, 20.349], [-11.325, -36.632, 20.349], [-9.981, -34.014, 20.349], [-7.295, -28.779, 20.349], [-12.668, -49.719, 20.349], [-9.981, -44.484, 20.349], [-12.668, -39.249, 20.349], [-11.325, -31.397, 20.349], [-8.638, -26.162, 20.349], [-8.638, -47.102, 20.349], [-11.325, -41.867, 20.349], [-8.638, -36.632, 20.349], [-7.295, -30.524, 22.664], [-9.981, -25.289, 22.664], [-9.981, -46.229, 22.664], [-12.668, -40.994, 22.664], [-9.981, -35.759, 22.664], [-11.325, -33.142, 22.664], [-8.638, -27.907, 22.664], [-8.638, -48.846, 22.664], [-11.325, -43.612, 22.664], [-8.638, -38.377, 22.664], [-9.981, -30.524, 22.664], [-7.295, -25.289, 22.664], [-12.668, -46.229, 22.664], [-9.981, -40.994, 22.664], [-7.295, -35.759, 22.664], [-8.638, -33.142, 22.664], [-11.325, -27.907, 22.664], [-11.325, -48.846, 22.664], [-8.638, -43.612, 22.664], [-11.325, -38.377, 22.664]]}, "run_times": ["search of a film's placings with PET-MAD (272 atoms): 283 s on 16 vCPUs (AMD EPYC).", "r²SCAN+rVV10 relaxation of a slab, 5 runs (80 to 272 atoms): 126 to 809 s each on 16 vCPUs (AMD EPYC).", "r²SCAN+rVV10 levels of a slab (272 atoms): 158 s on 16 vCPUs (AMD EPYC)."]}